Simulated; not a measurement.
{"formula": "Te", "space_group": "P3_121", "property": "an insulator's band gap by Slater's half-occupation idea, a semilocal stand-in for GW", "method": {"name": "the DFT-1/2 method, starting from the crystal as relaxed in r²SCAN+rVV10", "program": "VASP 6.6.1; Quantum ESPRESSO 7.5 for the free atoms' tabulated potentials", "run_in": "PBEsol-1/2", "in_general": "Ferreira, Marques and Teles's method (2008) adds to PBEsol the change in an atom's potential on losing half an electron, cut off to give the widest gap. It is self-consistent, without spin–orbit coupling. Against Tran and Blaha's measured gaps (2017), ours average 0.3 eV too wide for 32 semiconductors (at worst 1.0), and too narrow for five wide-gap oxides (0.5), seven wide-gap halides (1.0), and copper(I) oxide and halides (0.9). Quantum ESPRESSO's atomic code gives that change in the potential, and VASP the levels. Our own scripts trim the change, add it to the PAW data, choose the shells and radii, and find the band edges.", "caveats": ["Its base functional and its rule for d shells were kept here partly because the alternatives overshot measured gaps further, and this crystal may have been among those compared."]}, "caution": "Some of these results are doubtful; see the notes after them.", "values": {"band_gap_in_PBEsol-1/2_in_eV": 0.24, "excess_of_the_least_direct_gap_over_the_band_gap_in_PBEsol-1/2_in_eV": 0.02}, "structure": {"cell": {"a": 4.466, "c": 5.949}, "sites": [["Te", "3a", 0.2649, 0, "1/3"]], "relaxed_in": "r²SCAN+rVV10", "starting_structure": "a measured one from the Crystallography Open Database"}, "notes_on_the_results": {"notes": ["Band gap in PBEsol-1/2, by VASP, on the structure that r²SCAN+rVV10 gave: 0.24 eV, indirect, from a point near k = (0.33, 0.33, 0.47) to H. At their nearest, the two edges' k-points lie 0.03 Å⁻¹ apart. The least direct gap is 0.26 eV, at a point near k = (0.33, 0.33, 0.49). Here k is in the reciprocal axes of the conventional cell.", "In plain PBEsol, the valence top's projection on the atoms' orbitals is 90% Te p. A quarter of an electron was taken from Te 5p, since its atoms are bonded to corrected atoms and share the hole with them.", "The radius was scanned on a coarser k-mesh, where plain PBEsol gives a gap of 0.09 eV. With Te 5p's potential cut off at 1.81, 2.12 and 2.47 Å, the gap is 0.23, 0.23 and 0.13 eV, so 1.97 Å was taken, at the peak of a curve through those.", "With the correction, the projection is 91% Te p at the valence top, and 80% Te p and 17% Te s at the conduction bottom. Both edges have much Te p in them. The correction lowers all of a shell's orbitals alike, so the method is unreliable for such a gap.", "Band gap in r²SCAN+rVV10 itself, by our DFT code in the ground state: 0.31 eV, indirect, from a point near k = (0.33, 0.33, 0.47) to H."], "on_the_method": {"caveats": ["With the correction, the projection is 91% Te p at the valence top, and 80% Te p and 17% Te s at the conduction bottom. Both edges have much Te p in them. The correction lowers all of a shell's orbitals alike, so the method is unreliable for such a gap."]}}, "run_times": {"this_calculation": ["VASP, PBEsol-1/2 ground state and band-edge search, with the coarser runs that choose the correction (3 atoms, 240 k-points): 29 s on 16 vCPUs (AMD EPYC)."]}}